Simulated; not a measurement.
{"formula": "CoHC5O4", "space_group": "C2/m", "property": "lattice thermal conductivity", "of": {"temperature_K": 300}, "method": {"name": "harmonic phonons by finite displacements in r²SCAN", "program": "Our DFT code for the forces and phonopy 4.13 for the interpolation, with our own scripts for the force constants and sums", "known_error": "In our tests of r²SCAN, 11 of 136 crystals with a measured structure had an imaginary mode, and in 7 crystals whose lowest mode was at 20i to 73i cm⁻¹, VASP's lay within 9 cm⁻¹ of it."}, "notes": ["Wavevectors q are in the reciprocal axes of the conventional cell. After ≡ comes the shortest equivalent one.", "The remaining notes are on the crystal's structure and ground state.", "r²SCAN can choose the wrong magnetic order, or give one to a crystal that really has none."], "caution": "The crystal's structure or ground state is in some doubt; see the notes after the results.", "structure": {"cell": {"a": 6.102, "b": 17.341, "c": 4.578, "beta": 115.74}, "sites": [["Co", "4g", 0, 0.2091, 0], ["H", "4i", 0.1867, 0, 0.4387], ["C", "4i", 0.3257, 0, 0.686], ["C", "8j", 0.0902, 0.4295, 0.1606], ["C", "8j", 0.212, 0.3592, 0.3518], ["O", "8j", 0.206, 0.1353, 0.3463], ["O", "8j", 0.2405, 0.2993, 0.2092]], "relaxed_in": "r²SCAN", "starting_structure": "a measured one from the Crystallography Open Database"}, "values": {"conductivity_W_per_m_K": null}, "ground_state": {"method": "r²SCAN", "program": "our DFT code", "energy_above_hull_meV_per_atom": 165, "magnetic_order": "ferromagnetic", "kind_of_order_is_decided_in_this_method": false}, "notes_on_the_results": {"notes": ["No conductivity was calculated, since the Boltzmann equation needs every phonon to be real.", "There are imaginary modes at 5 of the 6 wavevectors that were calculated. The lowest calculated mode is 117i cm⁻¹ at the zone-boundary point q = (1, 0, 0) ≡ (0, 1, 0). It has 43% of its kinetic energy on Co, 36% on O and 21% on C. So the crystal would distort at 0 K, unless zero-point motion prevents it. Heat can make such a structure stable, which harmonic phonons can't show.", "The remaining notes are on the crystal's structure and ground state.", "The magnetic order is undecided, since the lowest states are too close to rank with confidence.", "The gap depends on the order: in r²SCAN and on the same k-points, another state, with opposed spins and no net moment, has a gap that is 0.14 eV wider.", "Without a U, the gap in r²SCAN of a compound with moments on an open d shell can be several times too narrow."]}, "run_times": {"this_property": ["Our DFT code, r²SCAN single point, 157 runs (spin-polarised): from 15 s (22 atoms, 120 k-points) to 1.7 min (44 atoms, 60 k-points) on 16 vCPUs (AMD EPYC), summing to 2.8 h.", "Our DFT code, PBEsol+U single point, 4 runs (22 atoms, spin-polarised): from 10 s (24 k-points, light settings) to 18 s (40 k-points) on 4 vCPUs, summing to 57 s.", "Our DFT code, PBEsol+U single point (22 atoms, 189 k-points, spin-polarised): 15 s on 16 vCPUs (AMD EPYC).", "Our DFT code, PBEsol+U search for the lowest filling of the orbitals, 2 runs (22 atoms, 12 k-points, spin-polarised, light settings): 8 to 60 s each on 4 vCPUs.", "Our DFT code, PBEsol+U relaxation (22 atoms, 40 k-points, spin-polarised, 7 steps): 8 s on 16 vCPUs (AMD EPYC).", "Our DFT code, PBEsol+U single point with band energies, 3 runs (22 atoms, 189 k-points, spin-polarised): from 16 s (bands at 22 k-points) to 24 s (bands at 119 k-points) on 16 vCPUs (AMD EPYC), summing to 60 s.", "Our DFT code, PBEsol+U DFPT permittivity and Born charges with their ground state (22 atoms, 90 k-points, 320-point k-mesh for the field's response in a reduced basis, spin-polarised): 6.7 min on 16 vCPUs (AMD EPYC).", "phonopy, phonon spectrum and thermal properties from given force constants (22 atoms): 13 s on 4 vCPUs (AMD EPYC).", "phonopy, phonon density of states from given force constants (22 atoms): 7 s on 4 vCPUs (AMD EPYC).", "Together these used 47 vCPU-hours."]}}